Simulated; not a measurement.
{"formula": "TmPO4", "space_group": "I4_1/amd", "property": "the optical frequencies, with the atoms that move in each", "method": {"name": "lattice dynamics at Γ, starting from the crystal as relaxed in BLYP", "program": "our DFT code", "run_in": "BLYP", "as_run": ["Our DFT code calculated the vibrations at Γ by perturbation theory in BLYP, for the relaxed crystal."], "in_general": "The harmonic frequencies at the zone centre of the primitive cell are calculated in the ground state's own method and magnetic order, for a metal or an insulator. They leave out the longitudinal shift, anharmonicity and the rest of the zone, so they can't show that a crystal is stable. Against 15 or more crystals' measurements, r²SCAN's and HSE06's highest frequency was typically 2 or 3% off, more if soft. Our DFT code gives the force constants, or VASP the forces on displaced atoms, from which our own scripts take them. The scripts impose the crystal's symmetry and the acoustic sum rule, and find the modes.", "caveats": ["Our PAW files hold the 4f electrons of Tm in the core, as those of a trivalent ion, so its 4f moments and levels are left out unless a method treats that shell by name."]}, "notes": ["Our DFT code calculated the vibrations at Γ by perturbation theory in BLYP, for the relaxed crystal."], "values": {"lowest_optical_vibration_at_Γ_in_cm⁻¹": 126, "highest_vibration_at_Γ_without_the_longitudinal_shift_in_cm⁻¹": 996}, "structure": {"origin_choice": 2, "cell": {"a": 6.938, "c": 6.046}, "sites": [["Tm", "4a", 0, 0.75, 0.125], ["P", "4b", 0, 0.25, 0.375], ["O", "16h", 0, 0.0752, 0.2128]], "relaxed_in": "BLYP", "starting_structure": "a measured one from the Crystallography Open Database"}, "notes_on_the_results": {"notes": ["Optical vibrations at Γ in cm⁻¹, each with the element that has the largest share of its kinetic energy: 126 (×2, 88% Tm), 131 (96% Tm), 133 (100% O), 181 (×2, 47% O), 184 (×2, 82% O), 233 (100% O), 244 (55% O), 273 (×2, 74% O), 298 (68% O), 315 (100% O), 321 (×2, 98% O), 404 (100% O), 465 (100% O), 493 (×2, 73% O), 535 (100% O), 552 (×2, 80% O), 605 (66% O), 630 (71% O), 923 (×2, 57% O), 924 (100% O), 940 (100% O), 956 (×2, 58% O), 994 (54% O), 996 (60% O). In a polar crystal these are the transverse frequencies.", "Each element's frequency in cm⁻¹, if one of its atoms moved in every primitive cell, all in step, with the other atoms held, as a root mean square over sites and directions: Tm 139, P 696 and O 563. The root mean square of all the frequencies at Γ, with the three acoustic ones as zero, is 543 cm⁻¹."]}, "run_times": {"this_calculation": ["Our DFT code, BLYP DFPT Γ-point phonons with their ground state (12 atoms, 4×4×4 k-mesh): 39 s on 4 vCPUs (AMD EPYC)."]}}